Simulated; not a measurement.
{"formula": "Tl3WO3F3", "space_group": "R3", "property": "refractive index and optical absorption", "method": {"name": "r²SCAN by independent particles, moved to HSE06's gap, without excitons, local fields, phonons or spin–orbit coupling", "program": "dft", "known_error": "In our tests on 54 crystals with direct gaps over 1.2 eV, it missed the refractive index measured below the gap by 3% on average, while Abbe numbers were about a quarter too high, and absorption near the edge was often only half the measured."}, "notes": ["If p, d or f levels of Tl and W form a band edge, spin–orbit coupling mixes them, which can brighten a weak or forbidden transition, though not one that parity forbids.", "The onsets share the error of HSE06's gap. In our tests on 35 oxides of early transition metals to which it gave over 4 eV, HSE06's gap was always wider than the measured one, mostly an edge of absorption, by 1.0 eV on average.", "In our tests on five halides of Tl or Pb, HSE06's gap with the coupling was 0.4 to 1.0 eV narrower than the measured one.", "Coordinates of k are in the reciprocal axes of the conventional cell.", "The remaining notes are on the crystal's structure and ground state.", "In a wide-gap oxide of Ti, V, Nb, Ta, Mo or W, the gap in r²SCAN is typically 0 to 15% below the measured edge of absorption, by our tests.", "With spin–orbit coupling a gap in r²SCAN is usually too narrow, so it needn't be nearer the real one than the gap without."], "caution": "Some of these results are doubtful; see the notes after them.", "structure": {"cell": {"a": 6.49, "c": 15.187}, "sites": [["Tl", "3a", 0, 0, 0], ["Tl", "3a", 0, 0, 0.2377], ["Tl", "3a", 0, 0, 0.4944], ["W", "3a", 0, 0, 0.7472], ["O", "9b", 0.0606, 0.4585, 0.4649], ["F", "9b", 0.1313, 0.7104, 0.3172]], "relaxed_in": "r²SCAN", "starting_structure": "a calculated one from the Open Quantum Materials Database"}, "values": {"refractive_index_at_long_wavelengths": 2.02, "electronic_permittivity": 4.1, "refractive_index_at_589_nm": 2.09, "refractive_index_at_589_nm_by_polarisation": {"across c": 2.12, "along c": 2.01}, "birefringence_at_long_wavelengths": 0.097, "birefringence_at_589_nm": 0.109, "abbe_number": 22, "onset_of_direct_absorption_at_1_per_μm_eV": 4.76, "onset_above_band_gap_eV": 0.45, "onset_of_direct_absorption_at_10_per_μm_eV": 4.78, "direct_absorption_at_589_nm_per_μm": 0, "efficiency_of_an_ideal_solar_cell_0.5_μm_thick_by_direct_absorption_percent": 0.0}, "ground_state": {"method": "r²SCAN", "program": "dft", "energy_above_hull_meV_per_atom": 0, "magnetic_order": "none"}, "notes_on_the_results": {"notes": ["Every transition is moved up by 0.75 eV, which makes the least direct gap 4.76 eV, as in HSE06. The band gap in HSE06 is 4.30 eV, and without phonons nothing is absorbed between the two.", "The transition across r²SCAN's least direct gap, at a point near k = (0.17, 0.02, 0.02), is weak: its Kane energy 2|p|²/m is 0.75 eV, as a mean over polarisations (0.32 across c and 1.6 along c). The first transition at that point whose mean Kane energy is 1 eV or more lies 1.07 eV higher. But absorption is strong just above that gap, so the transition across the least direct gap doesn't describe the edge.", "Up to 12 eV, the mean ε₂, smoothed by 0.1 eV, has peaks of 5.7 at 5.9 eV, 5.6 at 6.3 eV, 4.9 at 7.5 eV and 4.1 at 9.2 eV.", "Spin–orbit coupling, which is left out, narrows the least direct gap by 0.35 eV, and may move the onsets by as much."]}, "run_times": {"this_property": ["HSE06 single point with band energies (10 atoms, 3×3×3 k-mesh, bands at 7 k-points): 22 s on 16 vCPUs (Intel Xeon).", "r²SCAN single point with independent-particle optics (10 atoms, 98 k-points, 88 bands, k·p interpolation between the k-points): 24 s on 4 vCPUs (AMD EPYC).", "r²SCAN single point with independent-particle optics (10 atoms, 98 k-points, 1 k-point for the optics, 26 empty bands): 9 s on 4 vCPUs (AMD EPYC).", "Together these used 8.1 vCPU-minutes."]}}